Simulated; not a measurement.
{"step": "Al(C2H5)I* → AlI* + C2H5*", "face": "γ-TiAl(110)", "about": "Part of a network of reactions for the thermal atomic layer deposition of TiAl on itself. The slab was cut from the crystal at rev-vdW-DF2's lattice (a = 2.808, c = 4.064 Å), and is 8.4 Å thick, with its lowest 57% of atoms held and Al outermost. Its indices are those of the usual four-atom cell, whose a is √2 times that one. In rev-vdW-DF2 it had the lowest surface energy, by only 1 to 3%, of 8 endings of 5 low-index faces that aren't polar, each in its smallest cell, at chemical potentials midway between those of the film's equilibria with its two neighbouring solids. In rev-vdW-DF2's tests of this slab with Cl, CO and an adatom, a finer k-mesh than the energies' moved an energy of adsorption by up to 0.02 eV (1.3%), a wider cell (where the site was the same) by 0.02 eV (1.4%), and more held layers by 0.09 eV (6.0%), where the percentages are of those energies' mean size. The film is taken to be this form of the crystal, though it may grow in another, or be amorphous. The clean slab has no moment in rev-vdW-DF2, but r²SCAN+rVV10 has a magnetic state that is 5 meV an atom lower, which isn't used.", "method": "Plane-wave PAW DFT in our DFT code. rev-vdW-DF2 made the structures and vibrations, from starts that learned potentials proposed, and r²SCAN+rVV10, optB88-vdW and RPBE are single points on those structures. optB88-vdW is close kin to rev-vdW-DF2, so their agreement shows little, and RPBE has no dispersion, so it binds large fragments too weakly. A star marks what is adsorbed. Each fragment is alone in its cell on a clean face, where a film that grows is crowded and rough. Energies are electronic, with no zero-point energy unless they say so. The slab is Al48Ti36, with its lowest 48 atoms held, in a cell of 1.37 nm² by 25 Å, with a dipole correction. Its k-mesh is 2×2 shifted for structures and 3×3 for energies, which are extrapolated from a Gaussian smearing of 0.2 eV. Each energy had a search for lower electronic states. rev-vdW-DF2's also tested for a magnet, and the other methods have spin only where it found one. Wavenumbers are with the slab held still, so by the reduced mass the stretch of a bond to one of its atoms is too low, by up to about half where that atom is much the lighter. Reactants and products are each at their lowest found, and apart, from runs that aren't among those timed here. Atoms count as bonded within 1.22 times the sum of their covalent radii plus 0.1 Å, and hollows of different stacking aren't told apart.", "search": "The learned potential PET-MAD began 18 scans and 40 guesses with the bonds half made, and refined the lowest, which it also tried at 24 other places. Another learned potential climbed from 32 copies of the lowest tops. DFT tried 3 of the lowest paths, and a lower one may exist. Moves between sites and conformers are taken to be faster than the step. One calculator jumped between all these structures, which is the likely cause of any warning on its trajectory's energy.", "known_errors": ["Against 15 barriers of small molecules on Ru, Rh, Ir and NiAl, derived from measurements (three are those of functionals that match molecular beams, one of them RPBE), the mean absolute error was 0.41 eV (46% of the mean size) in rev-vdW-DF2, 0.50 (55%) in r²SCAN+rVV10, 0.35 (39%) in optB88-vdW and 0.16 (18%) in RPBE. On average rev-vdW-DF2 put the 7 from the gas 0.56 eV (77%) too low, the 5 splittings on the surface 0.29 eV (31%) too low and the 3 recombinations 0.28 eV (22%) too high. In rev-vdW-DF2, 29 differences between them of over 0.2 eV (0.87 on average) were 58% off, and 86% had the right sign. So rev-vdW-DF2 missed our pass mark (0.2 eV and 25%, with differences under 50% off and 85% right in sign). RPBE met it. Trends between faces are barely tested. No measured case had a halogen, a precursor or a large ligand, or was on Mo or a silicide.", "In all 26 whole reactions that were checked against tabulated enthalpies (of metal halides, carbonyls and RuO₄), all four methods put the way from the gaseous precursor to the film too far uphill, by a mean 1.6 to 1.9 eV a molecule (47% to 57% of the mean size). Their spread doesn't show this error, and how it's shared among the steps is unknown.", "A random 162 steps were searched again on PET-MAD alone, about three times as hard and from another seed. In rev-vdW-DF2 its top was over 0.1 eV lower (about 14% of a typical barrier) in 24, and that much higher in 11. Only 10 of the lower ones were converged saddles that lead to the products, and those were at most 0.5 eV lower.", "As a test of the program alone, VASP made r²SCAN+rVV10 single points on the same structures for 1099 steps of smaller fragments without spin. Its barriers differed from our DFT code's by a mean 0.004 eV (0.6% of their mean size), and by at most 0.03."], "outcome": "The top is a saddle that was converged on DFT's forces, with a negative curvature along its mode. DFT relaxations from its two sides gave the structures before and after it. Those could stop at 0.05 eV/Å, so either may be a shelf and no true minimum.", "top_above_the_reactants_eV": {"rev-vdW-DF2": 0.38, "r²SCAN+rVV10": 0.38, "optB88-vdW": 0.38, "RPBE": 0.44, "range": "0.06 eV, 15% of their mean size (0.00 eV without RPBE)"}, "reaction_energy_eV": {"rev-vdW-DF2": 0.34, "r²SCAN+rVV10": 0.37, "optB88-vdW": 0.32, "RPBE": 0.24, "range": "0.13 eV, 41% of their mean size (0.05 eV without RPBE)", "signs": "agree"}, "rates": {"about": "By transition-state theory, at kT/h over the highest in free energy of the top and the two sides, with no tunnelling, diffusion or count of equivalent paths. Where two fragments meet, a constant is per site, and is to be multiplied by both coverages. The adsorbate's atoms vibrate harmonically on a rigid slab, with imaginary modes and those under 50 cm⁻¹ raised to that, which understates the entropy of what is loosely bound.", "°C": [200, 300, 400], "forward": {"rev-vdW-DF2_zero_point_change_to_the_top_eV": -0.02, "rev-vdW-DF2_prefactor_over_the_top_at_300_°C_per_s": "1.3e+12", "log10_rate_constant_per_s": {"rev-vdW-DF2": [8.3, 9.0, 9.4], "r²SCAN+rVV10": [8.2, 8.9, 9.4], "optB88-vdW": [8.2, 8.9, 9.4], "RPBE": [7.7, 8.5, 9.0], "range": [0.6, 0.5, 0.4], "range_without_RPBE": [0.1, 0.1, 0.0]}}, "backward": {"rev-vdW-DF2_zero_point_change_to_the_top_eV": -0.01, "rev-vdW-DF2_prefactor_over_the_top_at_300_°C_per_s": "9.1e+11", "log10_rate_constant_per_s": {"rev-vdW-DF2": [11.6, 11.7, 11.7], "r²SCAN+rVV10": [11.9, 11.9, 11.9], "optB88-vdW": [11.4, 11.5, 11.6], "RPBE": [10.0, 10.3, 10.6], "range": [1.9, 1.6, 1.3], "range_without_RPBE": [0.5, 0.4, 0.3]}}}, "in_rev-vdW-DF2": {"apart": {"Al(C2H5)I*": "Al to 4 Al and 1 Ti; I to 1 Al", "AlI*": "Al to 4 Al and 1 Ti", "C2H5*": "C to 1 Al"}, "along_the_path": {"before": {"eV_against_the_top_on_the_structures_mesh": -0.36, "parting_Al1–C2_Å": 1.99, "bonded": "Al to 4 Al and 1 Ti; I to 1 Al"}, "top": {"eV_against_the_top_on_the_structures_mesh": 0.0, "parting_Al1–C2_Å": 2.64, "bonded": "Al to 4 Al and 1 Ti; C to 1 Al"}, "after": {"eV_against_the_top_on_the_structures_mesh": -0.06, "parting_Al1–C2_Å": 3.36, "bonded": "Al to 4 Al and 1 Ti; C to 1 Al"}}, "at_the_top": {"bonds_to_the_slab_Å": {"Al1–Ti(s)": [2.54], "Al1–Al(s)": [2.66, 2.81, 2.87, 2.99], "C2–Al(s)": [2.09]}, "own_bonds_Å": {"C2–H3": 1.11, "C2–H4": 1.11, "C2–C5": 1.53, "C5–H6": 1.1, "C5–H7": 1.1, "C5–H8": 1.1, "Al1–I9": 2.55}, "bader_charge_e": -0.99, "bader_charges_e": {"Al1": 0.48, "C2": -0.72, "H3": -0.02, "H4": -0.0, "C5": 0.02, "H6": -0.01, "H7": -0.03, "H8": -0.0, "I9": -0.69}, "work_function_eV": {"clean": 4.29, "with_it": 4.44}, "d_band_centre_of_the_bonded_atoms_when_clean_eV": 1.13, "largest_move_of_a_slab_atom_Å": 0.39, "wavenumbers_cm-1": "48i 16 50 73 85 110 149 163 203 236 377 396 508 861 923 980 1144 1191 1361 1385 1424 1439 2885 2905 2907 2958 2981", "structure_Å": "Al1 0.00 0.00 1.21; C2 2.07 1.16 2.37; H3 1.12 1.38 2.90; H4 2.62 2.12 2.48; C5 2.84 0.04 3.06; H6 3.84 -0.09 2.61; H7 2.33 -0.94 2.96; H8 2.96 0.22 4.14; I9 -1.06 -0.67 3.43; Ti(s) -0.08 -0.23 -1.32; Al(s) 1.99 -1.65 -0.03; Al(s) -2.20 -1.61 -0.01; Al(s) 2.18 1.19 0.28; Al(s) -2.25 1.17 -0.01"}}, "run_times": ["a search for a fragment's poses with the learned potential PET-MAD (93 atoms): 722 s on 16 vCPUs (AMD EPYC).", "a search for a step's saddles with the learned potential PET-MAD (93 atoms): 1,710 s on 16 vCPUs (Intel Xeon).", "rev-vdW-DF2 search for a saddle and its ends in our DFT code, with the learned potential PET-MAD choosing the steps, 2 runs (93 atoms): 457 to 1,018 s each on 16 vCPUs (Intel Xeon).", "rev-vdW-DF2 relaxation of a slab in our DFT code (84 atoms): 24 s on 16 vCPUs (AMD EPYC).", "rev-vdW-DF2 single point on a slab in our DFT code, with a search for lower electronic states, 3 runs (84 to 93 atoms): 22 to 475 s each on 16 vCPUs (AMD EPYC, Intel Xeon).", "r²SCAN+rVV10 single point on a slab in our DFT code, with a search for lower electronic states, 2 runs (84 to 93 atoms): 85 to 160 s each on 16 vCPUs (AMD EPYC).", "optB88-vdW single point on a slab in our DFT code, with a search for lower electronic states, 2 runs (84 to 93 atoms): 35 to 58 s each on 16 vCPUs (AMD EPYC).", "RPBE single point on a slab in our DFT code, with a search for lower electronic states, 2 runs (84 to 93 atoms): 26 to 71 s each on 16 vCPUs (AMD EPYC, Intel Xeon).", "searches for saddles and their ends with a learned potential, and not DFT (93 atoms): 26 s on one shared H100.", "rev-vdW-DF2 force constants of an adsorbate by finite differences in our DFT code, 2 runs (93 atoms): 801 to 1,463 s each on 16 vCPUs (Intel Xeon)."]}